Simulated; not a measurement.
{"formula": "Be3N2", "space_group": "P6_3/mmc", "property": "Bader charges", "method": {"name": "r²SCAN, with Bader's analysis of the density", "program": "our DFT code", "known_error": "In our tests on over 100 crystals, our DFT code's and VASP's mean charges of an element differed by 0.01 e in the median, and by about 0.3 e at most, in perchlorates, where our DFT code's match a calculation with all the electrons."}, "notes": ["A Bader charge is not an oxidation state: in a salt it's usually smaller, and in an alloy it also counts how the atoms share the space.", "Our own script averages the atoms' charges, and gives any maximum of the density on a bond between two like atoms of a non-metal or metalloid to those atoms.", "The remaining notes are on the crystal's structure and ground state.", "A real form can lie above another if it is made at high pressure or temperature. DFT can also misrank two forms, as r²SCAN puts rutile above anatase, and hcp Co above bcc.", "The gap in r²SCAN is typically 20 to 30% too narrow, by our tests."], "caution": "The crystal's structure or ground state is in some doubt; see the notes after the results.", "structure": {"cell": {"a": 2.836, "c": 9.727}, "sites": [["Be", "2b", 0, 0, 0.25], ["Be", "4f", "1/3", "2/3", 0.0782], ["N", "2a", 0, 0, 0], ["N", "2c", "1/3", "2/3", 0.25]], "relaxed_in": "r²SCAN", "starting_structure": "a calculated one from the Materials Project"}, "values": {"mean_charges_e": {"Be": 1.73, "N": -2.59}, "mean_basin_volumes_Å3": {"Be": 1.4, "N": 14.8}}, "ground_state": {"method": "r²SCAN", "program": "our DFT code", "energy_above_hull_meV_per_atom": 31, "magnetic_order": "none"}, "notes_on_the_results": {"notes": ["The remaining notes are on the crystal's structure and ground state.", "The crystal lies 31 meV per atom above another structure of this formula, a measured one (COD 7222775) in space group Ia-3."]}, "run_times": {"this_property": ["Our DFT code, r²SCAN single point with Bader charges (10 atoms, 676 k-points): 8 s on 4 vCPUs (AMD EPYC)."]}}